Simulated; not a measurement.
{"formula": "Sr2ZnO2Cl2", "space_group": "I4/mmm", "property": "refractive index and optical absorption", "method": {"name": "r²SCAN by independent particles, moved to HSE06's gap, without excitons, local fields, phonons or spin–orbit coupling", "program": "dft", "known_error": "In our tests on 54 crystals with direct gaps over 1.2 eV, it missed the refractive index measured below the gap by 3% on average, while Abbe numbers were about a quarter too high, and absorption near the edge was often only half the measured."}, "notes": ["The onsets share the error of HSE06's gap. In our tests on 31 oxides and halides of Zn, Cd, Ga, In, Ge, Sn or Sb, HSE06's gap was nearly always narrower than the measured one, by 0.55 eV on average.", "Coordinates of k are in the reciprocal axes of the conventional cell.", "The remaining notes are on the crystal's structure and ground state.", "The gap of an oxide of Zn, Cd, In or tetravalent Sn in r²SCAN is often half the real one."], "values": {"refractive_index_at_long_wavelengths": 1.85, "electronic_permittivity": 3.41, "refractive_index_at_589_nm": 1.88, "refractive_index_at_589_nm_by_polarisation": {"across c": 1.87, "along c": 1.89}, "birefringence_at_long_wavelengths": 0.015, "birefringence_at_589_nm": 0.015, "abbe_number": 43, "onset_of_direct_absorption_at_1_per_μm_eV": 5.34, "onset_above_band_gap_eV": 1.98, "onset_of_direct_absorption_at_10_per_μm_eV": 6.11, "direct_absorption_at_589_nm_per_μm": 0, "efficiency_of_an_ideal_solar_cell_0.5_μm_thick_by_direct_absorption_percent": 0.0}, "structure": {"cell": {"a": 4.062, "c": 15.306}, "sites": [["Sr", "4e", 0, 0, 0.3932], ["Zn", "2a", 0, 0, 0], ["O", "4c", 0, 0.5, 0], ["Cl", "4e", 0, 0, 0.1812]], "relaxed_in": "r²SCAN", "starting_structure": "a calculated one, made by putting other elements into a structure from the Materials Project or the Crystallography Open Database and relaxing it with the learned potential PET-OMat"}, "ground_state": {"method": "r²SCAN", "program": "dft", "energy_above_hull_meV_per_atom": 11, "magnetic_order": "none"}, "notes_on_the_results": {"notes": ["Every transition is moved up by 0.98 eV, which makes the least direct gap 5.08 eV, as in HSE06. The band gap in HSE06 is 3.36 eV, and without phonons nothing is absorbed between the two.", "The transition across r²SCAN's least direct gap, at the zone-boundary point k = (0.5, 0.5, 0.5), is forbidden or nearly so: its Kane energy 2|p|²/m is under 0.01 eV. The first transition at that point whose mean Kane energy is 1 eV or more lies 1.76 eV higher.", "Some polarisation reaches 1 per μm at 5.33 eV, and at 5.86 eV all of them do, a spread of 0.53 eV. By axis, it is first reached at 5.33 eV across c and 5.86 eV along c.", "Up to 12 eV, the mean ε₂, smoothed by 0.1 eV, has peaks of 5.4 at 8.7 eV and 5.3 at 9.6 eV."]}, "run_times": {"this_property": ["HSE06 single point with band energies (7 atoms, 64 k-points, bands at 1 k-point): 8 s on 16 vCPUs (Intel Xeon).", "r²SCAN single point with independent-particle optics (7 atoms, 147 k-points, 65 bands, k·p interpolation between the k-points): 29 s on 4 vCPUs (Intel Xeon).", "r²SCAN single point with independent-particle optics (7 atoms, 147 k-points, 1 k-point for the optics, 25 empty bands): 8 s on 4 vCPUs (Intel Xeon).", "Together these used 4.6 vCPU-minutes."]}}